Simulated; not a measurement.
{"formula": "La2O3", "space_group": "Ia-3", "property": "point defect", "of": {"defect": "S on O's site"}, "method": {"name": "HSE06 supercell at one k-point, with the atoms relaxed from where r²SCAN left them after a search in PBEsol, and corrected for its size, with r²SCAN's changes of energy in a larger supercell of 160 atoms", "program": "VASP 6.6.1, with our DFT code for the band gap and the permittivities, and pydefect 0.10.1 for the correction", "known_error": "This sort of defect wasn't checked systematically, but donors' levels deeper than 0.1 eV were 0.3 eV from measured ones on average, and anion vacancies' 0.5 eV; those tests had no larger supercell and no relaxation in the hybrid."}, "notes": ["The remaining notes are on the crystal's structure and ground state.", "The gap in r²SCAN is typically 20 to 30% too narrow, by our tests."], "caution": "Some of these results are doubtful; see the notes after them.", "structure": {"cell": {"a": 11.379}, "sites": [["La", "8a", 0, 0, 0], ["La", "24d", 0.2789, 0, 0.25], ["O", "48e", 0.102, 0.1393, 0.6285]], "relaxed_in": "r²SCAN", "starting_structure": "a calculated one from the Materials Project"}, "values": {"host_band_gap_eV": 4.94, "stable_charges": [4, 2, 0, -1], "further_charges_may_be_stable": true, "transition_levels": [{"charges": "+4/+2", "above_valence_band_eV": 1.31, "below_conduction_band_eV": 3.64}, {"charges": "+2/0", "above_valence_band_eV": 1.8, "below_conduction_band_eV": 3.14}, {"charges": "0/-1", "above_valence_band_eV": 4.56, "below_conduction_band_eV": 0.39}], "capture_of_a_carrier": {"charge_before": -1, "captures": "hole", "zero_phonon_line_eV": 4.56, "relaxation_energy_eV": 0.86, "mean_phonon_energy_meV": 46, "huang_rhys_factor": 18.7, "classical_barrier_to_nonradiative_capture_eV": 3.96, "emission_peak_if_radiative_eV": 3.69, "emission_width_at_300_K_eV": 0.56}}, "ground_state": {"method": "r²SCAN", "program": "our DFT code", "energy_above_hull_meV_per_atom": 0, "magnetic_order": "none"}, "notes_on_the_results": {"notes": ["Charges from +4 to −2 were calculated, in a supercell of 80 atoms whose images lie 11.4 Å apart. There, at one mean-value k-point, away from Γ, VASP relaxed 44 defect structures with PBEsol, and then, with r²SCAN, the best at each charge that the defect held. A relaxation stops, often at its first step in the second functional, once it is predicted to gain under 4 meV more in the first or 8 meV in the second, and that gain is counted. One that runs out of steps may have up to 50 meV left. The size correction (after Kumagai and Oba) uses a static permittivity of 17.3.", "VASP then relaxed the perfect cell and six of the defect's structures in HSE06, on the same lattice. The perfect cell's atoms moved by up to 0.01 Å, which gained 0.00 eV, and the defect's structures were given the same moves beforehand. The valence-band top is the perfect cell's highest level, moved by r²SCAN's step from its k-point to the true top. The gap of 4.94 eV is HSE06's by our DFT code on r²SCAN's structure, plus the 0.02 eV by which relaxing widened it at the cell's k-point.", "With r²SCAN, VASP also relaxed the states that are stable or nearly so in a larger supercell, of 160 atoms whose images lie 16.1 Å apart, and corrected them likewise. That changed their energies by +0.13 eV at +4, +0.08 eV at +3, 0.00 eV at +2, −0.03 eV at +1, −0.04 eV at 0 and +0.02 eV at −1. HSE06 wasn't run in that cell, and its energies at those charges are given the same changes.", "As the Fermi level rises through the gap, the defect's charge goes from +4 to +2, then 0, then −1. (+4/+2) lies 1.31 eV above the valence-band top and 3.64 eV below the conduction-band bottom. It takes more than one electron at once (negative U), and there the charge +3 lies 0.96 eV higher. (+2/0) lies 1.80 eV above the valence-band top and 3.14 eV below the conduction-band bottom. It takes more than one electron at once (negative U), and there the charge +1 lies 0.55 eV higher. (0/−1) lies 4.56 eV above the valence-band top and 0.39 eV below the conduction-band bottom.", "Counting from the valence-band top, the study from r²SCAN's energies, in HSE06's gap of 4.92 eV on r²SCAN's structure, has (+4/+2) at 1.18 eV; (+2/0) at 1.70 eV; (0/−1) at 4.45 eV.", "At a charge of 0, it has 4 La at 2.65 to 2.95 Å and 2 O at 3.17 Å, where O had 4 La at 2.42 to 2.50 Å and 1 O at 3.09 Å, and lies 0.5 Å off the site. At a charge of −1, with one unpaired electron and 84% of the atoms' spin on four La, it has 4 La at 2.66 to 2.96 Å and 2 O at 3.16 Å, where O had 4 La at 2.42 to 2.50 Å and 1 O at 3.09 Å, and lies 0.5 Å off the site. At a charge of +2, it has 1 O at 1.69 Å, where O had 4 La at 2.42 to 2.50 Å (of which 4 La are now 2.78 to 4.40 Å away), and lies 1.8 Å off the site. At a charge of +4, it has 2 O at 1.60 Å, where O had 4 La at 2.42 to 2.50 Å (of which 4 La are now 3.05 to 5.08 Å away), and lies 2.5 Å off the site.", "The defect's own relaxation in HSE06 gained 0.04 eV at +4, 0.10 eV at +3, 0.03 eV at +2, 0.01 eV at +1, 0.03 eV at 0 and 0.01 eV at −1.", "At a charge of −1 the defect can capture a hole from the valence-band top, which frees 4.56 eV. The atoms then move, by 2.9 amu^½ Å in mass-weighted distance, and give 0.86 eV to phonons, so the emission peaks at 3.69 eV. Of that relaxation, 0.22 eV is the correction for the cell's size, mostly for the ions' polarisation beyond it. The motion and its forces are only those within the cell. By the forces that set off that motion, the phonons' mean energy is 46 meV, and so the Huang–Rhys factor is 19. That makes the band 0.47 eV wide at half its height in the cold, and 0.56 eV at 300 K. The two states' parabolas cross 4.0 eV up, which is the classical barrier to capture without light. Any error in HSE06's gap passes into these energies. Stiff modes rule the phonons' mean energy, so the Huang–Rhys factor is a lower bound. In our one test, HSE06 put the emission of C in GaN 0.6 eV too low.", "Much of the conduction-band bottom lies on La, whose 4f levels r²SCAN misplaces, so the defect's levels are less sure than usual.", "No charge more positive than +4 was calculated, though it may reach one, so a level may be missing. At a charge of +4 it has moved so far that it is really an interstitial beside a vacancy. An electron that might trap itself beside it wasn't sought. Only the nearest neighbours are listed, so longer bonds may be left out.", "HSE06 often makes so wide a gap too narrow, by a few tenths of an eV or, in the widest, by over 2 eV, so levels may lie further from one edge or both than is given, and one just inside the true gap may be missed.", "Another form of this crystal is 3 meV per atom lower, so this one may be unstable to a distortion that this supercell can't hold."]}, "run_times": {"this_property": ["Our DFT code, r²SCAN single point (40 atoms, 3×3×3 k-mesh): 14 s on 4 vCPUs (AMD EPYC).", "Our DFT code, HSE06 single point with band energies (40 atoms, 2×2×2 k-mesh, bands at 2 k-points): 3.7 min on 16 vCPUs (AMD EPYC).", "Our DFT code, r²SCAN single point with band energies (40 atoms, 3×3×3 k-mesh, bands at 4 k-points): 11 s on 16 vCPUs (AMD EPYC).", "Our DFT code, r²SCAN DFPT Γ-point phonons, permittivity and Born charges with their ground state (40 atoms, 3×3×3 k-mesh, further k-points of its own for the field's response): 2.3 min on 16 vCPUs (AMD EPYC).", "pydefect, finite-size charge corrections, 58 runs: 1 to 3 s each on 4 vCPUs, summing to 2.2 min.", "Its runs, timed or not, include those on the perfect crystal, and the semilocal search for the defect's structures."]}}